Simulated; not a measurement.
{"formula": "ZnGa2S4", "space_group": "P-42m", "property": "point defect", "of": {"defect": "Si on Ga's site"}, "method": {"name": "DD-RSH-CAM supercell at one k-point, with the atoms held where r²SCAN left them after a search in PBEsol, and corrected for its size", "program": "VASP 6.6.1, with our DFT code for the band gap and the permittivities, and pydefect 0.10.1 for the correction", "known_error": "Seventeen donors' levels were 0.19 eV from measured ones on average, but the six deeper than 0.1 eV were 0.4 off and the worst 1.7."}, "notes": ["Charges from +1 to −1 were calculated, in a supercell of 56 atoms whose images lie 10.8 Å apart. There, at one mean-value k-point, away from Γ, VASP relaxed ten defect structures with PBEsol, and then, with r²SCAN, the best at each charge that the defect held. A relaxation stops, often at its first step in the second functional, once it is predicted to gain under 4 meV more in the first or 8 meV in the second, and that gain is counted. One that runs out of steps may have up to 50 meV left. The size correction (after Kumagai and Oba) uses a static permittivity of 8.5 to 9.1 by axis.", "VASP then ran DD-RSH-CAM on four of the defect's structures and on the perfect cell, with the atoms held. Those are the states that were stable in r²SCAN or might become so, and the hybrid hasn't tested any other charge. The valence-band top is the perfect cell's highest level, moved by r²SCAN's step from its k-point to the true top, and the gap of 3.8 eV is DD-RSH-CAM's by our DFT code. DD-RSH-CAM's share of exact exchange falls from 100% at short range to 18% at long range, which is the inverse of the crystal's electronic permittivity, and is half way between at 0.4 Å.", "Only the nearest neighbours are listed, so longer bonds may be left out.", "The remaining notes are on the crystal's structure and ground state.", "A real form can lie above another if it is made at high pressure or temperature. DFT can also misrank two forms, as r²SCAN puts rutile above anatase, and hcp Co above bcc.", "The gap in r²SCAN is typically 20 to 30% too narrow, by our tests."], "caution": "Some of these results are doubtful; see the notes after them.", "values": {"host_band_gap_eV": 3.75, "stable_charges": [1, -1], "further_charges_may_be_stable": true, "transition_levels": [{"charges": "+1/-1", "above_valence_band_eV": 3.63, "below_conduction_band_eV": 0.12}]}, "structure": {"cell": {"a": 5.191, "c": 5.387}, "sites": [["Zn", "1a", 0, 0, 0], ["Ga", "2f", 0.5, 0, 0.5], ["S", "4n", 0.2621, 0.2621, 0.2453]], "relaxed_in": "r²SCAN", "starting_structure": "a calculated one from the Materials Project"}, "ground_state": {"method": "r²SCAN", "program": "our DFT code", "energy_above_hull_meV_per_atom": 9, "magnetic_order": "none"}, "notes_on_the_results": {"notes": ["As the Fermi level rises through the gap, the defect's charge goes from +1 to −1. (+1/−1) lies 3.63 eV above the valence-band top and 0.12 eV below the conduction-band bottom. It takes more than one electron at once, but there the charge 0 lies 0.08 eV higher by a hydrogen-like estimate, so near that a negative U isn't shown.", "Counting from the valence-band top, the study from r²SCAN's energies, in HSE06's gap of 3.2 eV, has (+1/0) at 2.92 eV. That puts (+1/0) 0.26 eV below HSE06's conduction-band bottom. That study's energy at a charge of 0 isn't plain r²SCAN's, whose self-interaction tends to spread a carrier. The trapped electron's energy is taken from its orbital, as calculated in the same structure without that carrier. Not all of that study's levels are settled.", "At a charge of +1, it has 4 S at 2.15 Å, where Ga had 4 S at 2.29 Å. At a charge of −1, it has 4 S at 2.39 to 2.55 Å, where Ga had 4 S at 2.29 Å, and lies 0.5 Å off the site.", "No starting structure put a second electron into the first one's distortion, so a state with two may lie lower than any here, which would deepen its level or add one.", "A charge of 0 came out stable in r²SCAN, and here its energy is only an estimate, so the level that skips it may be false.", "The remaining notes are on the crystal's structure and ground state.", "The crystal lies 9 meV per atom above another structure of this formula, one from the Materials Project in space group I-4."]}, "run_times": {"this_property": ["Our DFT code, r²SCAN DFPT permittivity and Born charges with their ground state (7 atoms, 96 k-points, further k-points of its own for the field's response): 44 s on 4 vCPUs (AMD EPYC).", "Our DFT code, RPA@r²SCAN dielectric matrix at one q-point with its ground state (7 atoms, 4 k-points, 1,303 empty bands, 150 eV screening cutoff): 28 s on 16 vCPUs (Intel Xeon).", "Our DFT code, DD-RSH-CAM single point (7 atoms, 54 k-points): 18 s on 16 vCPUs (Intel Xeon).", "Our DFT code, DD-RSH-CAM's screened stand-in single point with band energies, 2 runs (7 atoms, 54 k-points): 24 s (bands at 1 k-point) and 25 s (bands at 4 k-points) on 16 vCPUs.", "Our DFT code, r²SCAN single point (7 atoms, 54 k-points): 8 s on 4 vCPUs (Intel Xeon).", "Our DFT code, HSE06 single point with band energies, 2 runs (7 atoms, 54 k-points): 19 s (bands at 1 k-point) and 43 s (bands at 4 k-points) on 16 vCPUs (Intel Xeon).", "Our DFT code, r²SCAN single point with band energies (7 atoms, 128 k-points, bands at 4 k-points): 9 s on 4 vCPUs (Intel Xeon).", "Our DFT code, r²SCAN DFPT Γ-point phonons, permittivity and Born charges with their ground state (7 atoms, 96 k-points, further k-points of its own for the field's response): 44 s on 4 vCPUs (AMD EPYC 9R45).", "pydefect, finite-size charge corrections, 17 runs: 2 to 3 s each on 4 vCPUs, summing to 42 s.", "Its runs, timed or not, include those on the perfect crystal, and the semilocal search for the defect's structures."]}}